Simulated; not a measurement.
{"subject": "A step of wet etching: the Si–O bond of Si(OSiH₃)₂F–OSiH₃, attacked in water by OH⁻ with N(CH₃)₄⁺, with 3 further water molecules", "context": "The cluster is a free molecule that stands for one site of SiO₂, with no lattice to hold it. The etchant is met in concentrated TMAH. Clusters and etchants are crossed systematically, so this needn't be a workable etch, and one step's rate isn't a film's etch rate.", "cluster_smiles": "F[Si:1](O[SiH3])(O[SiH3])[O:2][SiH3]", "etchant_smiles": "[OH-:3].C[N+](C)(C)C", "numbered_atoms": "1 is the centre, 2 leaves it, and 3 or an atom like it attacks. Protons on N, O, S and halogens are free to move, so the names are of the starting forms.", "total_charge": 0, "method": {"search": "A learned potential (OrbMol-v2), with a correction for the solvent that we fitted to DFT, searched at random for the complexes, intermediates and saddles, with protons passing directly or by way of the other molecules. It kept only paths on which the named etchant breaks the named bond, though a water may bind the centre too, and which leave the cluster's other bonds whole. So an attack by another of the molecules, on another bond or on a capping group may be faster. Most of that search ran on a quicker network that we taught to copy the potential, which then refined the lowest. All structures are closed shells, so no path by way of radicals, or of the solid's own electrons and holes, was searched.", "structures_and_vibrations": "B3LYP-D4 in PySCF, in a C-PCM continuum of water with SMD's radii (but at least 2 Å for metals), then converged the lowest candidates, followed each saddle downhill to both its ends by relaxations in short steps, and gave the vibrations, by differences of its forces. Its basis is def2-SVP on H to F, and def2-TZVP on heavier atoms without the main groups' f functions, with diffuse functions on N, chalcogens and halogens. Every structure, vibration and energy here is from DFT or beyond. ", "energies": "Final energies are single points by PySCF, in the def2-TZVPD basis with density fitting, in SMD's continuum of water at 25 °C, with SMD18's radii for Br and I and at least 2 Å for each metal. Elements past Kr have def2's scalar-relativistic core potentials, and there is no other relativity, no spin–orbit coupling and no counterpoise correction. The second continuum is C-PCM, with 1.2 times the van der Waals radii (1.32 Å for H, and at least 2.4 Å for metals) and no surface tensions. The values in a vacuum are on the same structures. There most ions with two or more negative charges don't bind their last electrons, which only the basis holds in. CCSD(T) is a composite estimate of its basis limit in a vacuum, with ωB97M-V's solvation energy added: Hartree–Fock in quadruple zeta, MP2's correlation extrapolated from triple and quadruple zeta (both by PySCF), and Psi4's DLPNO-CCSD(T) less its local MP2 in triple zeta, with its normal cut-offs, but for a tight one on pairs and looser ones on triples. The bases are jun-cc-pV(n+d)Z for H, B to F and Al to Cl, cc-pwCVnZ for the d block, and aug-cc-pwCVnZ less its highest diffuse shell for the heavier p block, with core potentials from Cu on. The d block's outer cores and the heavier p block's d shells are correlated, and other cores are frozen. On 14 small reactions of ours, the local approximation was 0.014 eV (0.6% of their mean size) from canonical CCSD(T) on average, and at most 0.04 eV (3%), and bound every complex a little too weakly.", "charges_and_bond_orders": "Charges, Wiberg's bond orders (both in intrinsic atomic orbitals) and frontier levels are ωB97M-V's in SMD. Atoms are numbered by their lines in that point's own structure, and angles are in degrees.", "free_energies": "A free energy adds to each method's energy the zero-point and thermal terms of a rigid rotor and harmonic oscillator, with Grimme's free-rotor entropy for soft modes, at 1 mol/L. Each state is the lowest arrangement that was found for it, with no symmetry number or entropy of conformers, so values are for one bond. Changes of conformer and of hydrogen bonds, the moves of protons away from an intermediate's centre or within the reactants' and products' complexes, and a metal's uptake of water are all taken to be fast.", "barriers_and_rates": "The barrier is the largest rise in free energy along the path, from the separate reactants, their complex, or any intermediate that is reached before that rise's top. B3LYP-D4, with estimated thermal terms, judges which minima off the path are so reached. But where such a minimum seemed deep enough to raise the barrier, and its way in lay within about 30 kJ/mol of that top, ωB97M-V at 25 °C settles it for all methods. Every method's barrier is along the path that is lowest by ωB97M-V, which needn't be its own lowest. Rates are Eyring's, with no tunnelling or recrossing. The continuum is that of pure water at 25 °C at every temperature, which is a rough stand-in for a hot or concentrated bath, and its own entropy is counted in the energy. Bringing molecules together costs a gas's entropy here, so a barrier from the separate reactants probably grows too fast with temperature, by roughly 15 kJ/mol in 100 K, and these rates give no reliable activation energy."}, "known_errors": "These calculations missed their check against measurements, in every method. On 31 measured rates of molecules in water, ωB97M-V's barriers are 13 kJ/mol (17%) off on average, which is over a hundredfold in rate. It orders 49 of 53 clearly different pairs of molecules' rates rightly, but its differences are about as far off as the measured ones are large. Against 19 etch rates of Si, Ge and their compounds, each taken as one site's barrier, it's 27 kJ/mol (30%) off, and orders only 16 of 21 clear pairs rightly, so it doesn't predict selectivities. Its 22 activation energies are 30 kJ/mol (51%) too low on average. No molecule tested an oxidation, fluoride's attack on Si, or any bond of Si or Ge but Si–O, and nothing tested HfO₂, ZrO₂, a low-k film or any III–V compound but AlN. For Si–O bonds, ωB97M-V's barriers are 13 kJ/mol (19%) too high on average for four methylsiloxanes with H₃O⁺ and OH⁻, but 30 (30%) too low against six etch rates of silica. Water's own path also runs in such a bath, so a barrier above water's doesn't mean that this etchant slows the step. In our own tests, three new searches in place of the one, with an earlier and less thorough way of following them up, moved 102 barriers by 4 kJ/mol (6%) on average, 13 of them by over 10, and by at most 26. Converging and vibrating the structures again in a triple-zeta basis on every atom moved 21 smaller cases' barriers by 1.2 kJ/mol (1.4%) on average, and by at most 4. The forces leave out the grid's response. Adding it, on a finer grid, moved 34 structures' free energies by 0.3 kJ/mol on average (0.4% of a typical barrier), and by at most 3.", "separate_reactants": {"about": "The zero of every level is the cluster alone at 1 mol/L, and the etchant together with its waters at 1 mol/L, each in the continuum. That leaves out the coming together of C₄H₁₂N⁺ and OH⁻ from a dilute bath, whose free energy is +6 kJ/mol by ωB97M-V at 1 mol/L, from three waters round each.", "cluster": {"centre": "Si2", "centre's_charge": 2.02, "centre's_neighbours": [{"atoms": "Si2–O7", "group": "O(Si), which leaves", "length_ang": 1.605, "bond_order": 0.75, "charge": -1.02, "hydrogen_bonds_accepted": 0}, {"atoms": "Si2–F1", "group": "F", "length_ang": 1.605, "bond_order": 0.63, "charge": -0.58, "hydrogen_bonds_accepted": 0, "angle_from_the_leaving_atom": 107}, {"atoms": "Si2–O3", "group": "O(Si)", "length_ang": 1.606, "bond_order": 0.75, "charge": -1.02, "hydrogen_bonds_accepted": 0, "angle_from_the_leaving_atom": 112}, {"atoms": "Si2–O5", "group": "O(Si)", "length_ang": 1.606, "bond_order": 0.75, "charge": -1.02, "hydrogen_bonds_accepted": 0, "angle_from_the_leaving_atom": 112}], "highest_filled_eV": -11.24, "lowest_empty_eV": 0.705}, "etchant_with_its_waters": {"molecules": "C₄H₁₂N⁺ + OH⁻ + 3 H₂O", "highest_filled_eV": -9.823}}, "mechanism": "associative: the centre takes a new group, and the bond breaks afterwards", "lowest_path_found": [{"point": "the reactants' complex", "molecules": "Si₄H₉O₃F + C₄H₁₂N⁺ + OH⁻ + 3 H₂O", "free_energy_at_25_C_kJ_per_mol": {"ωB97M-V": 25.1, "PBE0-D3(BJ)": 22.7, "r²SCAN-D4": 26.3, "LC-ωPBE-D3(BJ)": 22.7, "ωB97M-V in C-PCM": 34.5}, "energy_without_thermal_terms_by_ωB97M-V_kJ_per_mol": -31.7, "centre": "Si2", "centre's_charge": 2.0, "centre's_neighbours": [{"atoms": "Si2–O7", "group": "O(Si), which leaves", "length_ang": 1.615, "bond_order": 0.74, "charge": -1.01, "hydrogen_bonds_accepted": 1}, {"atoms": "Si2–F1", "group": "F", "length_ang": 1.606, "bond_order": 0.64, "charge": -0.57, "hydrogen_bonds_accepted": 0, "angle_from_the_leaving_atom": 107}, {"atoms": "Si2–O3", "group": "O(Si)", "length_ang": 1.603, "bond_order": 0.76, "charge": -1.01, "hydrogen_bonds_accepted": 0, "angle_from_the_leaving_atom": 111}, {"atoms": "Si2–O5", "group": "O(Si)", "length_ang": 1.598, "bond_order": 0.76, "charge": -1.01, "hydrogen_bonds_accepted": 0, "angle_from_the_leaving_atom": 111}], "imaginary_modes_counted_as_real_per_cm": ["16i", "6i"]}, {"point": "saddle 1", "what": "Between the two ends of its descents, Si2–O9 forms.", "unstable_mode_per_cm": "82i", "that_mode_mostly_changes": ["Si2–O9"], "free_energy_at_25_C_kJ_per_mol": {"ωB97M-V": 41.8, "PBE0-D3(BJ)": 43.1, "r²SCAN-D4": 39.3, "LC-ωPBE-D3(BJ)": 41.9, "ωB97M-V in C-PCM": 49.0}, "energy_without_thermal_terms_by_ωB97M-V_kJ_per_mol": -27.0, "centre": "Si2", "centre's_charge": 2.0, "centre's_neighbours": [{"atoms": "Si2–O7", "group": "O(Si), which leaves", "length_ang": 1.601, "bond_order": 0.76, "charge": -1.01, "hydrogen_bonds_accepted": 0}, {"atoms": "Si2–F1", "group": "F", "length_ang": 1.612, "bond_order": 0.62, "charge": -0.58, "hydrogen_bonds_accepted": 0, "angle_from_the_leaving_atom": 106}, {"atoms": "Si2–O3", "group": "O(Si)", "length_ang": 1.606, "bond_order": 0.75, "charge": -1.01, "hydrogen_bonds_accepted": 0, "angle_from_the_leaving_atom": 112}, {"atoms": "Si2–O5", "group": "O(Si)", "length_ang": 1.605, "bond_order": 0.76, "charge": -1.01, "hydrogen_bonds_accepted": 0, "angle_from_the_leaving_atom": 113}, {"atoms": "Si2–O9", "group": "OH", "length_ang": 3.518, "bond_order": 0, "charge": -0.98, "hydrogen_bonds_accepted": 2, "angle_from_the_leaving_atom": 72}]}, {"point": "intermediate 1", "what": "an adduct", "molecules": "Si₄H₁₀O₄F⁻ + C₄H₁₂N⁺ + 3 H₂O", "free_energy_at_25_C_kJ_per_mol": {"ωB97M-V": -34.0, "PBE0-D3(BJ)": -23.2, "r²SCAN-D4": -27.2, "LC-ωPBE-D3(BJ)": -30.7, "ωB97M-V in C-PCM": -42.2}, "energy_without_thermal_terms_by_ωB97M-V_kJ_per_mol": -120.8, "centre": "Si2", "centre's_charge": 1.88, "centre's_neighbours": [{"atoms": "Si2–O7", "group": "O(Si), which leaves", "length_ang": 1.743, "bond_order": 0.54, "charge": -1.01, "hydrogen_bonds_accepted": 1}, {"atoms": "Si2–F1", "group": "F", "length_ang": 1.773, "bond_order": 0.45, "charge": -0.64, "hydrogen_bonds_accepted": 0, "angle_from_the_leaving_atom": 178}, {"atoms": "Si2–O3", "group": "O(Si)", "length_ang": 1.666, "bond_order": 0.67, "charge": -1.01, "hydrogen_bonds_accepted": 0, "angle_from_the_leaving_atom": 91}, {"atoms": "Si2–O5", "group": "O(Si)", "length_ang": 1.673, "bond_order": 0.66, "charge": -1.01, "hydrogen_bonds_accepted": 0, "angle_from_the_leaving_atom": 92}, {"atoms": "Si2–O17", "group": "OH", "length_ang": 1.685, "bond_order": 0.68, "charge": -0.87, "hydrogen_bonds_accepted": 1, "angle_from_the_leaving_atom": 90}]}, {"point": "saddle 2", "what": "Between the two ends of its descents, Si2–O7 breaks.", "unstable_mode_per_cm": "158i", "that_mode_mostly_changes": ["Si2–O7"], "free_energy_at_25_C_kJ_per_mol": {"ωB97M-V": 12.5, "PBE0-D3(BJ)": 19.1, "r²SCAN-D4": 13.2, "LC-ωPBE-D3(BJ)": 16.5, "ωB97M-V in C-PCM": 8.3}, "energy_without_thermal_terms_by_ωB97M-V_kJ_per_mol": -70.3, "centre": "Si2", "centre's_charge": 1.93, "centre's_neighbours": [{"atoms": "Si2–O7", "group": "O(Si), which leaves", "length_ang": 2.405, "bond_order": 0.19, "charge": -1.03, "hydrogen_bonds_accepted": 2}, {"atoms": "Si2–F1", "group": "F", "length_ang": 1.652, "bond_order": 0.56, "charge": -0.62, "hydrogen_bonds_accepted": 0, "angle_from_the_leaving_atom": 178}, {"atoms": "Si2–O3", "group": "O(Si)", "length_ang": 1.628, "bond_order": 0.7, "charge": -1.0, "hydrogen_bonds_accepted": 0, "angle_from_the_leaving_atom": 82}, {"atoms": "Si2–O5", "group": "O(Si)", "length_ang": 1.624, "bond_order": 0.73, "charge": -1.0, "hydrogen_bonds_accepted": 0, "angle_from_the_leaving_atom": 83}, {"atoms": "Si2–O9", "group": "OH", "length_ang": 1.629, "bond_order": 0.78, "charge": -0.89, "hydrogen_bonds_accepted": 1, "angle_from_the_leaving_atom": 82}]}, {"point": "the products' complex", "molecules": "Si₃H₆O₃F⁻ + C₄H₁₂N⁺ + SiH₄O + 3 H₂O", "free_energy_at_25_C_kJ_per_mol": {"ωB97M-V": -23.1, "PBE0-D3(BJ)": -25.5, "r²SCAN-D4": -23.4, "LC-ωPBE-D3(BJ)": -22.3, "ωB97M-V in C-PCM": -26.9}, "energy_without_thermal_terms_by_ωB97M-V_kJ_per_mol": -99.3, "centre": "Si2", "centre's_charge": 1.93, "centre's_neighbours": [{"atoms": "Si2–O7", "group": "OH(Si), which leaves", "length_ang": 3.56, "bond_order": 0, "charge": -0.92, "hydrogen_bonds_accepted": 1}, {"atoms": "Si2–F1", "group": "F", "length_ang": 1.628, "bond_order": 0.6, "charge": -0.6, "hydrogen_bonds_accepted": 0}, {"atoms": "Si2–O3", "group": "O(Si)", "length_ang": 1.632, "bond_order": 0.7, "charge": -1.02, "hydrogen_bonds_accepted": 0}, {"atoms": "Si2–O5", "group": "O(Si)", "length_ang": 1.63, "bond_order": 0.7, "charge": -1.02, "hydrogen_bonds_accepted": 0}, {"atoms": "Si2–O9", "group": "O", "length_ang": 1.572, "bond_order": 0.98, "charge": -1.06, "hydrogen_bonds_accepted": 2}]}], "barrier": {"at_25_C_kJ_per_mol": {"ωB97M-V": 46.5, "PBE0-D3(BJ)": 43.1, "r²SCAN-D4": 40.5, "LC-ωPBE-D3(BJ)": 47.2, "ωB97M-V in C-PCM": 50.5}, "range_over_the_methods_kJ_per_mol": 10.0, "that_range_as_percent_of_ωB97M-V's_barrier": 22, "by_ωB97M-V_it_runs": "from intermediate 1 to saddle 2", "its_parts_by_ωB97M-V_kJ_per_mol": {"energy_in_a_vacuum": 43.4, "the_continuum": 7.1, "zero_point_energy": -4.0, "thermal_enthalpy": -1.2, "minus_T_times_entropy": 1.2}, "the_same_rise_by_the_structures'_B3LYP-D4_kJ_per_mol": 38.6}, "rates": [{"celsius": 25, "barrier_by_ωB97M-V_kJ_per_mol": 46.5, "log10_of_the_rate_per_second_with_1_mol_per_L_of_etchant_with_its_parts_together": {"ωB97M-V": 4.6, "PBE0-D3(BJ)": 5.2, "r²SCAN-D4": 5.7, "LC-ωPBE-D3(BJ)": 4.5, "ωB97M-V in C-PCM": 3.9}}, {"celsius": 80, "barrier_by_ωB97M-V_kJ_per_mol": 53.4, "log10_of_the_rate_per_second_with_1_mol_per_L_of_etchant_with_its_parts_together": {"ωB97M-V": 5.0, "PBE0-D3(BJ)": 4.8, "r²SCAN-D4": 5.3, "LC-ωPBE-D3(BJ)": 5.0, "ωB97M-V in C-PCM": 3.9}}], "net_reaction": {"about": "That bond's reaction with the neutral reagent, between separate molecules in the continuum with no explicit water, each at 1 mol/L but for water, which is pure. Against eight measured equilibria, ωB97M-V's net reactions are 28 kJ/mol (109%) too favourable for the four in which HF replaces a borate's OH, and 6 (47%) off on average for the rest.", "smiles": "F[Si](O[SiH3])(O[SiH3])O[SiH3] + O >> O[SiH3] + O[Si](F)(O[SiH3])O[SiH3]", "free_energy_at_25_C_kJ_per_mol": {"ωB97M-V": 5.2, "PBE0-D3(BJ)": 6.0, "r²SCAN-D4": 4.6, "LC-ωPBE-D3(BJ)": 7.8, "CCSD(T)": 7.5, "ωB97M-V in C-PCM": 6.1}, "energy_without_thermal_terms_by_ωB97M-V_kJ_per_mol": 18.9}, "other_saddles_or_held_points": {"about": "These are the structures' own B3LYP-D4 energies, with no thermal terms, above the reactants' complex. None is on the paths above.", "list": [{"between": ["intermediate 1", "an adduct"], "is_a_saddle": true, "energy_kJ_per_mol": 1.7, "changing_bonds_ang": ["O–H 1.05", "O–H 1.47", "O–H 1.14", "O–H 1.31"]}, {"between": ["the reactants' complex", "an adduct"], "is_a_saddle": true, "energy_kJ_per_mol": 16.0, "changing_bonds_ang": ["Si–O 2.19"]}]}, "starts_in_the_search": 8161, "series": ["Si–OSiH₃, with F or OSiH₃ on the centre, in which what changes is the number of OSiH₃ groups on the centre", "Si(OSiH₃)₂R–OSiH₃, in which what changes is the group R on the centre", "Si(OSiH₃)₂F–OSiH₃ with each etchant"], "structures_ang": {"the separate cluster": ["F -1.086 2.367 -0.563", "Si -0.433 0.937 -0.238", "O 0.934 1.213 0.558", "Si 2.558 0.988 0.772", "O -1.490 0.125 0.658", "Si -1.911 -0.629 2.069", "O -0.168 0.209 -1.644", "Si -0.313 -1.086 -2.662", "H 3.202 2.317 0.859", "H 2.765 0.236 2.030", "H 3.104 0.226 -0.376", "H -2.403 -1.984 1.737", "H -2.980 0.158 2.723", "H -0.724 -0.715 2.952", "H 1.004 -1.755 -2.765", "H -0.735 -0.583 -3.988", "H -1.322 -2.026 -2.122"], "the reactants' complex": ["F -4.031 -1.164 1.201", "Si -2.470 -0.789 1.211", "O -1.975 -0.784 2.736", "Si -1.217 -1.434 4.054", "O -1.688 -1.873 0.335", "Si -1.347 -2.972 -0.847", "O -2.325 0.681 0.560", "Si -2.311 2.321 0.836", "O -0.122 1.026 -3.741", "C 1.455 1.002 1.805", "N 1.958 0.165 0.669", "C 3.391 0.506 0.395", "C 1.851 -1.285 1.031", "C 1.141 0.439 -0.558", "O -2.245 0.191 -2.442", "O 0.468 3.339 -2.687", "O 1.478 -1.031 -3.885", "H -0.414 -2.603 3.630", "H -0.342 -0.395 4.638", "H -2.248 -1.847 5.033", "H -0.243 -2.450 -1.679", "H -2.554 -3.205 -1.671", "H -0.929 -4.230 -0.188", "H -1.406 2.924 -0.164", "H -3.686 2.844 0.673", "H -1.818 2.580 2.207", "H -0.442 1.206 -4.637", "H 2.076 0.804 2.687", "H 1.520 2.058 1.517", "H 0.415 0.727 2.008", "H 3.741 -0.112 -0.441", "H 3.978 0.297 1.297", "H 3.453 1.569 0.135", "H 2.229 -1.882 0.193", "H 2.449 -1.464 1.932", "H 0.799 -1.520 1.219", "H 1.519 -0.183 -1.376", "H 1.235 1.501 -0.811", "H 0.096 0.193 -0.348", "H -2.101 0.391 -1.505", "H -1.414 0.517 -2.922", "H -0.106 3.418 -1.912", "H 0.232 2.435 -3.094", "H 1.107 -1.681 -3.271", "H 0.848 -0.232 -3.826"], "saddle 1": ["F -1.501 2.160 0.948", "Si -0.645 1.704 -0.340", "O -1.289 0.326 -0.854", "Si -2.551 -0.736 -0.951", "O -0.798 2.881 -1.420", "Si -0.237 4.156 -2.305", "O 0.857 1.506 0.177", "Si 2.502 1.430 0.103", "O 1.329 0.720 -3.080", "C 0.470 -1.820 1.721", "N 0.034 -1.342 3.073", "C -1.442 -1.076 3.060", "C 0.344 -2.394 4.095", "C 0.764 -0.079 3.419", "O -0.904 0.667 -4.313", "O -0.861 -2.101 -3.942", "O 1.199 -1.638 -2.123", "H -3.495 -0.467 0.160", "H -2.013 -2.107 -0.829", "H -3.242 -0.559 -2.246", "H -0.980 5.369 -1.890", "H -0.477 3.884 -3.738", "H 1.210 4.341 -2.052", "H 3.007 1.780 1.451", "H 2.929 0.057 -0.238", "H 3.019 2.403 -0.883", "H 2.078 0.757 -3.690", "H -0.066 -2.747 1.489", "H 0.228 -1.048 0.983", "H 1.551 -1.996 1.745", "H -1.647 -0.283 2.334", "H -1.746 -0.758 4.064", "H -1.960 -1.999 2.776", "H 1.424 -2.578 4.087", "H 0.025 -2.029 5.078", "H -0.202 -3.308 3.831", "H 0.442 0.247 4.415", "H 0.519 0.681 2.670", "H 1.840 -0.287 3.413", "H 0.027 0.728 -3.853", "H -0.764 0.979 -5.219", "H -0.153 -2.063 -3.256", "H -0.979 -1.151 -4.172", "H 0.873 -1.550 -1.217", "H 1.282 -0.662 -2.481"], "intermediate 1": ["F 0.144 -0.046 3.236", "Si 0.879 0.132 1.632", "O 0.214 -1.329 1.185", "Si -0.654 -2.485 1.964", "O -0.006 1.534 1.410", "Si -1.041 2.393 2.354", "O 1.643 0.299 0.074", "Si 2.114 1.633 -0.749", "O 2.032 -2.028 -1.283", "C -2.184 1.655 -1.664", "N -2.409 0.173 -1.677", "C -1.120 -0.524 -1.996", "C -3.434 -0.169 -2.716", "C -2.896 -0.268 -0.331", "O 4.807 0.152 1.169", "O 4.759 -2.020 -0.601", "O 2.384 0.187 2.388", "H -1.967 -1.978 2.433", "H 0.090 -3.052 3.116", "H -0.897 -3.570 0.980", "H -1.455 3.578 1.561", "H -2.257 1.614 2.695", "H -0.393 2.865 3.603", "H 3.140 1.218 -1.739", "H 2.706 2.662 0.145", "H 0.990 2.255 -1.492", "H 1.530 -2.732 -0.847", "H -3.134 2.149 -1.428", "H -1.827 1.962 -2.654", "H -1.432 1.884 -0.901", "H -1.298 -1.606 -1.986", "H -0.381 -0.255 -1.237", "H -0.787 -0.200 -2.989", "H -3.063 0.162 -3.693", "H -3.583 -1.256 -2.712", "H -4.369 0.346 -2.467", "H -2.133 -0.012 0.411", "H -3.056 -1.352 -0.356", "H -3.834 0.254 -0.109", "H 5.473 0.052 1.865", "H 1.817 -1.213 -0.765", "H 3.811 -2.079 -0.856", "H 3.938 0.165 1.643", "H 4.792 -1.266 0.030", "H 2.344 0.113 3.352"], "saddle 2": ["F -0.187 0.525 -3.001", "Si 0.542 0.803 -1.545", "O -0.745 1.330 -0.700", "Si -2.142 2.197 -0.733", "O 1.597 1.939 -2.029", "Si 2.187 3.465 -1.906", "O 1.625 1.141 0.576", "Si 1.002 2.221 1.602", "O 1.073 -0.721 -1.325", "C -3.212 -2.957 1.611", "N -2.223 -2.209 0.769", "C -2.916 -1.651 -0.437", "C -1.134 -3.140 0.328", "C -1.631 -1.089 1.572", "O 3.925 -0.806 -2.059", "O 1.924 -1.355 1.202", "O 4.206 0.938 0.084", "H -3.109 1.583 -1.675", "H -2.710 2.191 0.633", "H -1.864 3.590 -1.157", "H 3.064 3.607 -0.721", "H 1.070 4.436 -1.808", "H 2.975 3.738 -3.131", "H -0.156 1.694 2.385", "H 0.522 3.464 0.925", "H 2.018 2.664 2.607", "H 1.390 -1.014 -0.437", "H -2.692 -3.350 2.492", "H -3.628 -3.777 1.014", "H -4.006 -2.263 1.913", "H -3.365 -2.481 -0.996", "H -2.175 -1.135 -1.056", "H -3.691 -0.951 -0.103", "H -1.586 -3.950 -0.256", "H -0.424 -2.574 -0.284", "H -0.636 -3.540 1.219", "H -2.443 -0.428 1.897", "H -1.113 -1.517 2.438", "H -0.929 -0.538 0.940", "H 4.109 -0.170 -1.328", "H 2.959 -0.917 -2.010", "H 2.873 -1.547 1.199", "H 1.859 -0.352 1.142", "H 4.568 1.811 -0.124", "H 3.230 1.092 0.274"], "the products' complex": ["F 0.054 -0.651 -4.250", "Si 0.148 -0.199 -2.689", "O -0.310 1.368 -2.679", "Si 0.152 2.934 -2.879", "O 1.742 -0.238 -2.352", "Si 3.138 -1.018 -1.993", "O -2.622 0.010 -0.463", "Si -3.042 1.577 -0.736", "O -0.768 -1.100 -1.782", "C 1.148 -0.857 1.379", "N 0.908 0.529 1.898", "C -0.513 0.645 2.360", "C 1.157 1.521 0.803", "C 1.834 0.803 3.044", "O -1.322 -3.610 1.658", "O -0.047 -3.453 -0.825", "O -3.233 -1.544 1.680", "H 0.883 3.404 -1.679", "H 1.032 3.059 -4.067", "H -1.067 3.752 -3.071", "H 3.886 -1.299 -3.242", "H 2.853 -2.295 -1.294", "H 3.950 -0.146 -1.114", "H -3.402 1.815 -2.157", "H -1.961 2.524 -0.358", "H -4.225 1.852 0.116", "H -1.860 -0.433 -1.002", "H 0.500 -1.020 0.512", "H 0.910 -1.573 2.174", "H 2.202 -0.943 1.094", "H -0.680 1.668 2.718", "H -0.677 -0.077 3.168", "H -1.170 0.423 1.513", "H 0.451 1.322 -0.008", "H 1.000 2.530 1.202", "H 2.188 1.403 0.450", "H 1.646 0.060 3.828", "H 2.866 0.725 2.683", "H 1.635 1.814 3.419", "H -0.868 -3.547 0.787", "H -1.982 -2.882 1.652", "H 0.912 -3.407 -0.696", "H -0.296 -2.557 -1.202", "H -4.105 -1.926 1.502", "H -3.045 -0.965 0.899"]}, "run_times": ["search by a learned potential (OrbMol-v2) plus a model of solvation (45 atoms): 955 s on 32 vCPUs (Intel Xeon).", "convergence of saddles, with the descents to their ends, by B3LYP-D4 in C-PCM water, in PySCF, 4 runs (45 atoms): 1,874 to 2,750 s each on 16 vCPUs (AMD EPYC, Intel Xeon).", "relaxation of the lowest candidates by B3LYP-D4 in C-PCM water, in PySCF, 3 runs (45 atoms): 1,194 to 1,863 s each on 16 vCPUs (AMD EPYC).", "vibrations by B3LYP-D4 in C-PCM water, in PySCF, 10 runs (45 atoms): 1,329 to 2,066 s each on 32 vCPUs (AMD EPYC, Intel Xeon).", "def2-TZVPD single points in PySCF, in four functionals in SMD water, and in ωB97M-V also in C-PCM and a vacuum, 7 runs (45 atoms): 1,144 to 1,523 s each on 16 vCPUs (AMD EPYC, Intel Xeon).", "search by a learned potential (OrbMol-v2) plus a model of solvation, 3 runs (14 to 28 atoms): 109 to 2,044 s each on 16 vCPUs (AMD EPYC).", "relaxation of the lowest candidates by B3LYP-D4 in C-PCM water, in PySCF, 2 runs (17 to 28 atoms): 213 to 419 s each on 8 vCPUs (AMD EPYC).", "vibrations by B3LYP-D4 in C-PCM water, in PySCF, 3 runs (14 to 28 atoms): 130 to 659 s each on 16 vCPUs (AMD EPYC).", "search by a learned potential (OrbMol-v2) plus a model of solvation, 2 runs (3 to 6 atoms): 10 to 18 s each on 4 vCPUs (AMD EPYC).", "relaxation of the lowest candidates by B3LYP-D4 in C-PCM water, in PySCF, 3 runs (3 to 14 atoms): 17 to 327 s each on 4 vCPUs (AMD EPYC).", "vibrations by B3LYP-D4 in C-PCM water, in PySCF, 2 runs (3 to 6 atoms): 7 to 21 s each on 4 vCPUs (AMD EPYC).", "def2-TZVPD single points in PySCF, in four functionals in SMD water, and in ωB97M-V also in C-PCM and a vacuum, 5 runs (3 to 28 atoms): 18 to 758 s each on 4 vCPUs (AMD EPYC)."]}